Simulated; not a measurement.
{"formula": "Yb5Co4Ge10", "space_group": "P4/mbm", "property": "electric field gradients and quadrupole couplings", "method": {"name": "r²SCAN", "program": "dft", "known_error": "In our tests on 74 crystals, none a known magnet or with a U, 83 quadrupole couplings lay typically 10% from the measured ones, but small ones can be far off, and in four salts with nearly degenerate d orbitals Fe's Mössbauer splittings were mostly 1.6 to 3 times too large."}, "notes": ["The gradients are for atoms at rest. Vzz is the tensor's principal value of largest size. A coupling is the size of eQVzz/h, for the isotope's tabulated quadrupole moment Q (Stone, IAEA, INDC(NDS)-0833, 2021). A site's number counts its element's sites in the structure's order.", "Spin–orbit coupling is left out, which can move the gradients at and beside Yb. In our tests it moved some heavy elements' by next to nothing, and Bi's in Bi₂Se₃ by over half.", "The gradients are those of the magnetic state, whose order, uneven filling of the orbitals or slight distortion can give a site a gradient or an asymmetry that the structure's symmetry forbids. Where it makes a site's atoms differ, the largest is given. An NQR line leaves out the hyperfine field of that order, which would split it.", "The remaining notes are on the crystal's structure and ground state.", "r²SCAN binds trivalent Yb too weakly, by about 0.6 eV for each Yb atom beyond its usual error, and divalent YbCl₂ by 0.4, in our tests against measurement. It also puts Yb's filled 4f levels too high, which narrows the gap of a compound of divalent Yb or closes it. r²SCAN puts the magnetic metals Cr, Fe and Co too low in energy beside many of their compounds, so one that has been made can seem unstable, most of all where that element is among its competing phases."], "caution": "Some of these results are doubtful; see the notes after them.", "structure": {"cell": {"a": 12.642, "c": 4.166}, "sites": [["Yb", "2a", 0, 0, 0], ["Yb", "4h", 0.111, 0.611, 0.5], ["Yb", "4h", 0.3228, 0.8228, 0.5], ["Co", "8i", 0.025, 0.2446, 0], ["Ge", "4g", 0.4302, 0.9302, 0], ["Ge", "8i", 0.155, 0.8014, 0], ["Ge", "8j", 0.0043, 0.1667, 0.5]], "relaxed_in": "r²SCAN", "starting_structure": "a calculated one from the Materials Project"}, "values": {"sites": {"Yb1": {"Vzz_1e21_V_per_m2": null}, "Yb2": {"Vzz_1e21_V_per_m2": null}, "Yb3": {"Vzz_1e21_V_per_m2": null}, "Co": {"Vzz_1e21_V_per_m2": 1.98, "asymmetry": 0.68, "Vzz_axis": "at right angles to c (towards a neighbouring Ge)", "isotope": "59Co", "quadrupole_coupling_size_MHz": 20.1, "highest_NQR_line_MHz": 4.1}, "Ge1": {"Vzz_1e21_V_per_m2": 6.27, "asymmetry": 0.96, "isotope": "73Ge", "quadrupole_coupling_size_MHz": 29.7, "highest_NQR_line_MHz": 4.56}, "Ge2": {"Vzz_1e21_V_per_m2": -12.5, "asymmetry": 0.23, "isotope": "73Ge", "quadrupole_coupling_size_MHz": 59.4, "highest_NQR_line_MHz": 9.85}, "Ge3": {"Vzz_1e21_V_per_m2": 20.2, "asymmetry": 0.29, "isotope": "73Ge", "quadrupole_coupling_size_MHz": 95.7, "highest_NQR_line_MHz": 15.8}}}, "ground_state": {"method": "r²SCAN", "program": "dft", "energy_above_hull_meV_per_atom": 13, "magnetic_order": "antiferromagnetic", "kind_of_order_is_decided_in_this_method": false}, "notes_on_the_results": {"notes": ["In 10²¹ V/m², Vzz comes out as +9.74 (asymmetry 0.00) at Yb1, +2.24 (asymmetry 0.55) at Yb2 and −2.53 (asymmetry 0.10) at Yb3. That isn't given as a value, since the f shell may be partly filled, and this calculation can't be relied on for which of its orbitals are filled.", "By Löwdin's projections, Co's d orbitals hold 7.99 electrons, and dxy + dx²−y² − (dxz + dyz)/2 − dz² is +0.04, with z along the axis of Vzz. These counts move charge from anions to cations, so they compare only between sites with like neighbours, and to about 0.03 electron. A positive imbalance makes Vzz more positive, but uneven p orbitals, which aren't counted, often outweigh it.", "At Ge1, Ge2 and Ge3, a coarser mesh of k-points may change the gradient by up to a quarter, or by 0.04 × 10²¹ V/m² where it is small.", "Where the asymmetry is near 1, Vzz's sign and axis say little.", "The remaining notes are on the crystal's structure and ground state.", "The magnetic order is undecided, since the lowest states are too close to rank with confidence. DFT often gives a metal weak moments that the real one lacks, so this one's may not be real.", "Spin–orbit coupling takes the ground state's density of states at the Fermi level from 1.08 to 1.58 per eV per atom. So large a change may come from a sharp peak, and is then unreliable.", "Spin–orbit coupling takes the ground state's largest spin moment from 0.36 to 0.22 μB."]}, "run_times": {"this_property": ["r²SCAN single point with electric field gradients, with its SCF unconverged, 3 runs (38 atoms, spin-polarised): from 56 min (80 k-points) to 3.0 h (144 k-points) on 16 vCPUs (Intel Xeon), summing to 5.0 h.", "r²SCAN single point with electric field gradients, 2 runs (38 atoms, spin-polarised): 57 min (80 k-points) and 1.8 h (144 k-points) on 32 vCPUs (Intel Xeon).", "r²SCAN single point, with its SCF unconverged (38 atoms, 144 k-points, spin-polarised): 92 min on 16 vCPUs (Intel Xeon).", "r²SCAN single point (38 atoms, 144 k-points, spin-polarised): 1.8 h on 32 vCPUs (Intel Xeon).", "Together these used 248 vCPU-hours."]}}